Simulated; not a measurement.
{"formula": "Ba3WO6", "space_group": "P-1", "property": "relaxed structure and formation energy", "method": {"name": "r²SCAN", "program": "dft", "known_error": "On oxides and halides in our tests, it missed measured formation enthalpies by 0.07 eV per atom and volumes by 1% on average. Its competing phases and elements may have used one too. Put on one zero, their energies agreed within 0.13 meV per atom in nine of ten, but about one magnetic run in fifty ended in another state."}, "notes": ["The values with spin–orbit coupling rest on a further run, with no atom moved. All the others leave it out.", "The hull is built from a list of measured and predicted phases of these elements, in the same method. Most of those were relaxed by a learned potential and then loosely by DFT, which in a few left the potential's cell as it was.", "In our tests the cohesive energies of 22 transition metals missed by 0.4 eV per atom on average, and a compound carries its elements' errors in proportion.", "A label such as Ba1 counts that element's sites, in the structure's order.", "The formation energy is relative to bcc Ba, bcc W and O₂ molecules.", "In a wide-gap oxide of Ti, V, Nb, Ta, Mo or W, the gap in r²SCAN is typically 0 to 15% below the measured edge of absorption, by our tests."], "structure": {"cell": {"a": 6.063, "b": 6.54, "c": 8.786, "alpha": 93.57, "beta": 90.07, "gamma": 90.28}, "sites": [["Ba", "2i", 0.2461, 0.2056, 0.2422], ["Ba", "2i", 0.2461, 0.7226, 0.4989], ["Ba", "2i", 0.2488, 0.6782, 0.0348], ["W", "2i", 0.2541, 0.2776, 0.7358], ["O", "2i", 0.0042, 0.4679, 0.7291], ["O", "2i", 0.069, 0.0519, 0.6858], ["O", "2i", 0.1975, 0.2668, 0.9531], ["O", "2i", 0.3074, 0.3223, 0.5255], ["O", "2i", 0.4427, 0.5228, 0.7912], ["O", "2i", 0.4832, 0.8803, 0.2571]], "relaxed_in": "r²SCAN", "before_relaxation": {"source": "a calculated one from the Materials Project", "space_group": "P1", "cell": {"a": 6.163, "b": 6.623, "c": 8.951, "alpha": 87.45, "beta": 89.93, "gamma": 89.87}, "sites": [["Ba", "1a", 0, 0, 0], ["Ba", "1a", 0.0033, 0.5192, 0.784], ["Ba", "1a", 0.0102, 0.028, 0.5368], ["Ba", "1a", 0.502, 0.6298, 0.0519], ["Ba", "1a", 0.5063, 0.1055, 0.2756], ["Ba", "1a", 0.5165, 0.5921, 0.524], ["W", "1a", 0.0092, 0.5891, 0.2865], ["W", "1a", 0.5023, 0.0323, 0.7707], ["O", "1a", 0.0249, 0.6266, 0.5023], ["O", "1a", 0.172, 0.8527, 0.256], ["O", "1a", 0.2578, 0.2152, 0.7754], ["O", "1a", 0.289, 0.8083, 0.8137], ["O", "1a", 0.2911, 0.4511, 0.2891], ["O", "1a", 0.4571, 0.9911, 0.5562], ["O", "1a", 0.5481, 0.0417, 0.99], ["O", "1a", 0.7135, 0.2411, 0.7251], ["O", "1a", 0.7315, 0.8215, 0.7722], ["O", "1a", 0.7337, 0.752, 0.2857], ["O", "1a", 0.853, 0.3368, 0.315], ["O", "1a", 0.9851, 0.5892, 0.0676]]}}, "values": {"formation_energy_eV_per_atom": -2.903, "energy_above_hull_meV_per_atom": 37, "cohesive_energy_eV_per_atom": 6.02, "band_gap_eV": 3.3, "gap_is_direct": false, "least_direct_gap_eV": 3.36, "density_g_per_cm3": 6.61, "volume_Å3_per_atom": 17.38, "magnetic_order": "none", "formation_energy_with_spin_orbit_eV_per_atom": -2.898, "band_gap_with_spin_orbit_eV": 3.28, "least_direct_gap_with_spin_orbit_eV": 3.33, "dimensions_of_bonding": 3, "is_polar": false, "nearest_neighbours_Å": {"W–O": 1.88, "Ba–O": 2.58}, "neighbours": {"Ba1": "6 O at 2.58 to 2.64 Å [BaO₆ octahedron, angles 78 to 107°]", "Ba2": "11 O at 2.67 to 3.64 Å [1 more O at 3.93 Å]", "Ba3": "8 O (6 at 2.60 to 2.80 and 2 at 3.29 to 3.38 Å) [1 more O at 3.52 Å]", "W": "6 O at 1.88 to 2.00 Å [WO₆ octahedron, angles 87 to 95°]", "O1": "1 W at 1.97 Å and 5 Ba at 2.63 to 3.29 Å", "O2": "1 W at 1.88 Å and 3 Ba (1 at 2.64, 1 at 2.84 and 1 at 2.96 Å)", "O3, O4 and O5": "1 W at 1.92 to 2.00 Å and 4 Ba (3 at 2.58 to 2.80 and 1 at 3.19 to 3.38 Å)", "O6": "1 W at 1.91 Å and 4 Ba (3 at 2.58 to 2.81 and 1 at 3.64 Å)"}, "shortest_distances_of_other_pairs_Å": {"Ba–W": 3.59, "Ba–Ba": 3.68}, "lowest_mixture_of_other_formulas": [{"formula": "Ba2WO5", "space_group": "Pnma", "share_of_atoms": 0.8, "formation_energy_eV_per_atom": -2.951, "structure_is_from": "the Materials Project"}, {"formula": "BaO", "space_group": "Fm-3m", "share_of_atoms": 0.2, "formation_energy_eV_per_atom": -2.759, "structure_is_from": "the Materials Project"}], "energy_above_that_mixture_meV_per_atom": 10}, "notes_on_the_results": {"notes": ["DFT reaches this structure both by itself and after a learned potential has taken the relaxation's first steps. No distortion of lower symmetry was looked for, except any that an order of spins or orbitals brings, so the crystal may be unstable against one.", "The crystal's relaxation began in space group P1 with 20 atoms in the primitive cell, and ended within 0.03 Å of the higher symmetry of space group P-1.", "Through its 6 O, Ba1 shares faces with 4 Ba, edges with 3 Ba, and corners with 1 Ba (Ba–O–Ba 92°) and 6 W. Through its 11 O, Ba2 shares faces with 6 Ba and 3 W, edges with 4 Ba and 1 W, and corners with 7 Ba. Through its 8 O, Ba3 shares faces with 4 Ba and 2 W, edges with 3 Ba and 1 W, and corners with 8 Ba. Through its 6 O, W shares faces with 5 Ba, edges with 2 Ba, and corners with 6 Ba.", "The crystal lies 37 meV per atom above another structure of this formula, one built by analogy with a form of Sr₃WO₆, in space group P1. That structure has a formation energy of −2.940 eV per atom and 16.4 Å³ per atom, and is listed with 60 atoms in its primitive cell. On its own mesh of k-points, that structure's gap is 3.3 eV in r²SCAN.", "No moments survive from a start with parallel spins.", "The band gap is indirect, from the zone-boundary point k = (0, 0.5, −0.5) to Γ. The least direct gap lies at Γ. Here k is in the reciprocal axes of the conventional cell."]}, "run_times": {"relaxation_and_ground_state": ["The learned potential PET-MAD, first guess at the structure, which DFT may not use (20 atoms): 14 s on 4 vCPUs (Intel Xeon).", "r²SCAN single point, 2 runs (20 atoms, spin-polarised): 15 s (32 k-points) and 16 s (24 k-points) on 16 vCPUs (AMD EPYC).", "r²SCAN single point (20 atoms, 18 k-points): 15 s on 4 vCPUs (AMD EPYC).", "r²SCAN relaxation, 3 runs (20 atoms): from 10 s (18 k-points, 6 steps) to 29 s (108 k-points, 2 steps) on 16 vCPUs (AMD EPYC), summing to 65 s.", "r²SCAN single point with band energies, 2 runs (20 atoms, 32 k-points): 9 s (bands at 51 k-points) and 19 s (bands at 124 k-points) on 16 vCPUs (AMD EPYC).", "r²SCAN+SOC single point with band energies (20 atoms, 18 k-points, bands at 12 k-points): 30 s on 16 vCPUs (AMD EPYC).", "Together these used 43 vCPU-minutes."]}}